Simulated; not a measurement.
{"formula": "CaRuF6", "space_group": "R-3", "property": "Mössbauer parameters", "of": {"nucleus": "99Ru"}, "method": {"name": "r²SCAN", "program": "dft", "known_error": "In our tests its isomer shifts missed 11 measured ones by 0.06 mm/s on average, of a range of 1.9."}, "notes": ["The parameters are for atoms at rest. Velocities are for the γ ray of 89.4 keV. The coupling is eQVzz, for the excited level's tabulated quadrupole moment Q of +231 mb (Stone, IAEA, INDC(NDS)-0833, 2021).", "The hyperfine field rests on the calculated magnetic order, leaves out its orbital and dipolar parts, which can be as large, and isn't given as a value. In our tests on two oxides, with parallel spins, it was 0.9 and 2.9 times the measured one.", "The isomer shift is against Ru metal, from the density at the nucleus by a straight line that is fitted to the measured shifts of 11 sites. Four of those are complex ions, which we calculated in salts of our own choice. We haven't compared this nucleus's calculated couplings with measured ones.", "The gradients are those of the magnetic state, whose order, uneven filling of the orbitals or slight distortion can give a site a gradient or an asymmetry that the structure's symmetry forbids.", "The gradient at Ru depends on how its open d shell is filled, which spin–orbit coupling, left out here, can change. In our tests on four salts of Fe with nearly degenerate d orbitals, the splittings were mostly 1.6 to 3 times too large.", "The remaining notes are on the crystal's structure and ground state.", "r²SCAN can choose the wrong magnetic order, or give one to a crystal that really has none."], "caution": "The crystal's structure or ground state is in some doubt; see the notes after the results.", "structure": {"cell": {"a": 5.289, "c": 14.831}, "sites": [["Ca", "3a", 0, 0, 0], ["Ru", "3b", 0, 0, 0.5], ["F", "18f", 0.0332, 0.3813, 0.2434]], "relaxed_in": "r²SCAN", "starting_structure": "a calculated one, made by putting other elements into a structure from the Materials Project or the Crystallography Open Database and relaxing it with the learned potential PET-OMat"}, "values": {"sites": {"Ru": {"isomer_shift_mm_per_s": -0.33, "quadrupole_coupling_mm_per_s": 1.94, "Vzz_1e21_V_per_m2": 25.0, "asymmetry": 0.05, "Vzz_axis": "at 44° to its shortest bond (to F)", "contact_hyperfine_field_T": null}}}, "ground_state": {"method": "r²SCAN", "program": "dft", "energy_above_hull_meV_per_atom": 0, "magnetic_order": "ferromagnetic", "kind_of_order_is_decided_in_this_method": false}, "notes_on_the_results": {"notes": ["At Ru the calculation gives a contact hyperfine field of −43.0 T, counted as positive along the crystal's net spin moment.", "By Löwdin's projections, Ru's d orbitals hold 5.82 electrons, and dxy + dx²−y² − (dxz + dyz)/2 − dz² is +0.70, with z along the axis of Vzz. These counts move charge from anions to cations, so they compare only between sites with like neighbours, and to about 0.03 electron. A positive imbalance makes Vzz more positive, but uneven p orbitals, which aren't counted, often outweigh it.", "The remaining notes are on the crystal's structure and ground state.", "The magnetic order is undecided, since the lowest states are too close to rank with confidence.", "A distortion to a lower symmetry strains the crystal by up to 0.8% and shifts atoms by up to 0.03 Å, which is averaged out in the structure that is given.", "Without a U, the gap in r²SCAN of a compound with moments on an open d shell can be several times too narrow.", "The ground state leaves out spin–orbit coupling, which is strong on Ru, and can change or remove the moments, and with them the order and any gap."]}, "run_times": {"this_property": ["r²SCAN single point with electric field gradients (8 atoms, 7×7×7 k-mesh, spin-polarised): 23 s on 16 vCPUs (AMD EPYC).", "r²SCAN single point (8 atoms, 7×7×7 k-mesh, spin-polarised): 25 s on 16 vCPUs (AMD EPYC).", "Together these used 13 vCPU-minutes."]}}